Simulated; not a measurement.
{"formula": "Bi2WO6", "space_group": "C2/m", "property": "Bader charges", "method": {"name": "r²SCAN, with Bader's analysis of the density", "program": "our DFT code", "known_error": "In our tests on over 100 crystals, our DFT code's and VASP's mean charges of an element differed by 0.01 e in the median, and by about 0.3 e at most, in perchlorates, where our DFT code's match a calculation with all the electrons."}, "notes": ["Sites are numbered by element in the order of the structure's list, and are given only where an element's atoms differ by 0.05 e or more.", "A Bader charge is not an oxidation state: in a salt it's usually smaller, and in an alloy it also counts how the atoms share the space.", "Our own script averages the atoms' charges, and gives any maximum of the density on a bond between two like atoms of a non-metal or metalloid to those atoms.", "The values leave out spin–orbit coupling.", "The remaining notes are on the crystal's structure and ground state.", "A real form can lie above another if it is made at high pressure or temperature. DFT can also misrank two forms, as r²SCAN puts rutile above anatase, and hcp Co above bcc.", "With spin–orbit coupling a gap in r²SCAN is usually too narrow, so it needn't be nearer the real one than the gap without."], "caution": "The crystal's structure or ground state is in some doubt; see the notes after the results.", "structure": {"cell": {"a": 16.207, "b": 3.809, "c": 8.246, "beta": 102.11}, "sites": [["Bi", "4i", 0.167, 0, 0.0697], ["Bi", "4i", 0.1799, 0, 0.6035], ["W", "4i", 0.4967, 0, 0.2961], ["O", "4i", 0.0062, 0, 0.6852], ["O", "4i", 0.2318, 0, 0.3647], ["O", "4i", 0.2526, 0, 0.8819], ["O", "4i", 0.3917, 0, 0.1614], ["O", "4i", 0.422, 0, 0.4898], ["O", "4i", 0.4288, 0, 0.8328]], "relaxed_in": "r²SCAN", "starting_structure": "a calculated one from the Materials Project"}, "values": {"mean_charges_e": {"Bi": 2.03, "W": 3.12, "O": -1.19}, "charges_of_unlike_sites_e": {"O1": -1.2, "O2": -1.25, "O3": -1.23, "O4": -1.15, "O5": -1.26, "O6": -1.08}, "mean_basin_volumes_Å3": {"Bi": 17.8, "W": 8.9, "O": 13.3}}, "ground_state": {"method": "r²SCAN", "program": "our DFT code", "energy_above_hull_meV_per_atom": 22, "magnetic_order": "none"}, "notes_on_the_results": {"notes": ["The remaining notes are on the crystal's structure and ground state.", "The crystal lies 22 meV per atom above another structure of this formula, a measured one (COD 2108252) in space group Pca2_1.", "Without spin–orbit coupling, a wide gap in r²SCAN of an oxide of Bi is typically within about 10% of the measured edge of absorption."]}, "run_times": {"this_property": ["Our DFT code, r²SCAN single point with Bader charges (18 atoms, 160 k-points): 8 s on 16 vCPUs (AMD EPYC)."]}}